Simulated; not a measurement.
{"formula": "RhF3", "space_group": "R-3c", "property": "point defect", "of": {"defect": "interstitial Cu"}, "method": {"name": "HSE06 supercell at one k-point, with the atoms held where r²SCAN left them after a search in PBEsol, and corrected for its size", "program": "VASP 6.6.1, with our DFT code for the band gap and the permittivities, and pydefect 0.10.1 for the correction", "known_error": "This sort of defect wasn't checked systematically, but donors' levels deeper than 0.1 eV were 0.3 eV from measured ones on average, and anion vacancies' 0.5 eV."}, "notes": ["Charges from +3 to −3 were calculated, in a supercell of 64 atoms whose images lie 9.8 Å apart. There, at one mean-value k-point, away from Γ, VASP relaxed 22 defect structures with PBEsol, and then, with r²SCAN, the best at each charge that the defect held. A relaxation stops, often at its first step in the second functional, once it is predicted to gain under 4 meV more in the first or 8 meV in the second, and that gain is counted. One that runs out of steps may have up to 50 meV left. The size correction (after Kumagai and Oba) uses a static permittivity of 6.4 to 7.3 by axis.", "VASP then ran HSE06 on five of the defect's structures and on the perfect cell, with the atoms held. Those are the states that were stable in r²SCAN or might become so, with any other spin that lay lowest in PBEsol but that neither of the two could hold, and the hybrid hasn't tested any other charge. The valence-band top is the perfect cell's highest level, moved by r²SCAN's step from its k-point to the true top, and the gap of 3.1 eV is HSE06's by our DFT code.", "Where Cu has a partly filled d or f shell, its levels are less sure, since its structures and spins come from semilocal functionals, and a hybrid too can misplace such a shell. This method has missed carriers that trap themselves on low-spin Co in its oxides, so it may miss one on Rh here, and a level near a band edge may in truth be deeper.", "Each charge's spin was chosen at a k-point that splits degenerate levels, and in PBEsol unless another came close there, so a higher one may be the true one. Only the nearest neighbours are listed, so longer bonds may be left out.", "The remaining notes are on the crystal's structure and ground state.", "In our tests on compounds of Rh, Ir, Pd, Pt or Au with oxygen or a halogen, the gap in r²SCAN was typically 30 to 50% narrower than HSE06's, which may itself be too wide."], "caution": "Some of these results are doubtful; see the notes after them.", "values": {"host_band_gap_eV": 3.15, "stable_charges": [1, 0, -1], "transition_levels": [{"charges": "+1/0", "above_valence_band_eV": 2.6, "below_conduction_band_eV": 0.55}, {"charges": "0/-1", "above_valence_band_eV": 2.7, "below_conduction_band_eV": 0.44}]}, "structure": {"cell": {"a": 4.884, "c": 13.603}, "sites": [["Rh", "6b", 0, 0, 0], ["F", "18e", 0.3344, 0, 0.25]], "relaxed_in": "r²SCAN", "starting_structure": "a measured one from the Crystallography Open Database"}, "ground_state": {"method": "r²SCAN", "program": "our DFT code", "energy_above_hull_meV_per_atom": 0, "magnetic_order": "none"}, "notes_on_the_results": {"notes": ["As the Fermi level rises through the gap, the defect's charge goes from +1 to 0, then −1. (+1/0) lies 2.60 eV above the valence-band top and 0.55 eV below the conduction-band bottom. (0/−1) lies 2.70 eV above the valence-band top and 0.44 eV below the conduction-band bottom.", "Counting from the valence-band top, the study from r²SCAN's energies, in the same gap, has (+1/0) at 2.23 eV. Not all of that study's levels are settled.", "At a charge of +1, it has 6 F at 1.95 to 2.29 Å. At a charge of 0, with one unpaired electron and 58% of the atoms' spin on two Rh, it has 6 F at 1.95 to 2.28 Å. At a charge of −1, with four unpaired electrons and 59% of the atoms' spin on one Rh, it has 6 F at 2.04 to 2.19 Å and 1 Rh at 2.45 Å.", "At a charge of 0, HSE06 leaves a force of 0.8 eV/Å, net of any in the perfect cell, on an atom, so that state might gain up to some tenths of an eV by relaxing.", "The charge 0 is stable by only 0.05 eV, which is within this method's error, so it may not be stable at all. In such a compound of Rh, HSE06's gap may be too wide as well as too narrow, and the levels' depths err with it."]}, "run_times": {"this_property": ["Our DFT code, r²SCAN single point (8 atoms, 100 k-points): 7 s on 4 vCPUs (AMD EPYC).", "Our DFT code, HSE06 single point with band energies (8 atoms, 196 k-points, bands at 3 k-points): 42 s on 16 vCPUs (AMD EPYC).", "Our DFT code, r²SCAN single point with band energies (8 atoms, 6×6×6 k-mesh, bands at 4 k-points): 7 s on 4 vCPUs (AMD EPYC).", "Our DFT code, r²SCAN DFPT Γ-point phonons, permittivity and Born charges with their ground state (8 atoms, 196 k-points, further k-points of its own for the field's response): 19 s on 16 vCPUs (AMD EPYC).", "pydefect, finite-size charge corrections, 27 runs: 2 to 3 s each on 4 vCPUs, summing to 58 s.", "Its runs, timed or not, include those on the perfect crystal, and the semilocal search for the defect's structures."]}}